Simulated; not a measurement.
{"formula": "Pd8PtCu2", "space_group": "C2/m", "property": "plasma frequency and Fermi velocity", "method": {"name": "r²SCAN", "program": "The DFT code and BoltzTraP2 26.3.1", "known_error": "In our tests on 28 metals, its plasma frequencies missed the measured ones by 13% in the median and were mostly too high, most of all in the magnets Fe and FeSn, at 1.7 and 2.6 times the measured."}, "notes": ["The sums over the Fermi surface are at 300 K, without spin–orbit coupling. The plasma frequency is Drude's, unscreened. All electrons are taken to have one mean free path λ, which isn't calculated. Correlations that make electrons heavier are left out.", "These are the figures of the magnetic order that is given, and can change much with that order."], "caution": "Some of these results are doubtful; see the notes after them.", "values": {"plasma_frequency_eV": 4.3, "rms_fermi_velocity_1e5_m_per_s": 2.91, "resistivity_times_mean_free_path_1e-16_ohm_m2": 10.2, "lowest_plasma_frequency_eV": 4.09, "highest_plasma_frequency_eV": 4.53, "resistivity_times_mean_free_path_along_best_axis_1e-16_ohm_m2": 9.16, "resistivity_times_mean_free_path_along_worst_axis_1e-16_ohm_m2": 11.7, "spin_polarisation_of_current_percent": 15}, "structure": {"cell": {"a": 13.961, "b": 3.856, "c": 6.098, "beta": 105.21}, "sites": [["Pd", "4i", 0.0911, 0, 0.4486], ["Pd", "4i", 0.1821, 0, 0.9124], ["Pd", "4i", 0.2719, 0, 0.3658], ["Pd", "4i", 0.4553, 0, 0.2647], ["Pt", "2a", 0, 0, 0], ["Cu", "4i", 0.3625, 0, 0.8177]], "relaxed_in": "r²SCAN", "starting_structure": "a calculated one from the Alexandria database"}, "ground_state": {"method": "r²SCAN", "program": "dft", "energy_above_hull_meV_per_atom": 10, "magnetic_order": "ferromagnetic", "kind_of_order_is_decided_in_this_method": false}, "notes_on_the_results": {"notes": ["The plasma frequency is 4.53 eV along b, 4.28 at 21° from the normal to the ab plane and 4.09 along [10−1], with a root mean square of 4.30.", "The resistivity times λ is 9.16 × 10⁻¹⁶ Ω m² along b, 10.1 at 2° from the normal to the ab plane and 11.7 at 2° from a, with a harmonic mean of 10.2.", "The mean plasma frequency is 3.27 eV for the majority spin and 2.80 eV for the minority spin, which add in squares. In these sums the two spins have 0.53 and 0.67 states per eV and atom, with root-mean-square velocities of 3.32 and 2.54 × 10⁵ m/s. With one relaxation time, the current's spin polarisation is 15%, in favour of the majority spin.", "A check of the slopes at some points suggests that the interpolation makes the plasma frequency about 4% too low.", "The remaining notes are on the crystal's structure and ground state.", "The magnetic order is undecided, since the lowest states are too close to rank with confidence. DFT often gives a metal weak moments that the real one lacks, so this one's may not be real.", "Spin–orbit coupling takes the ground state's largest spin moment from 0.12 to 0.04 μB."]}, "run_times": {"this_property": ["r²SCAN single point with band energies, 80 runs (11 atoms, 600 k-points, spin-polarised): from 30 s to 66 s (both of those: bands at 376 k-points) on 16 vCPUs, summing to 63 min.", "BoltzTraP2, band interpolation and Boltzmann transport, 4 runs (11 atoms): from 13 s (20 bands, 128 irreducible k-points) to 49 s (21 bands, 2,740 irreducible k-points) on 4 vCPUs (Intel Xeon), summing to 1.7 min.", "BoltzTraP2, band interpolation and Boltzmann transport, 2 runs (11 atoms, 21 bands): 3.0 min (7,352 irreducible k-points) and 14 min (15,425 irreducible k-points) on 32 vCPUs (AMD EPYC).", "Together these used 26 vCPU-hours."]}}